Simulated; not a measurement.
{"subject": "A step of wet etching: the Si–N bond of Si(NHSiH₃)(OH)₂–NHSiH₃, attacked in water by HF, with 3 further water molecules", "context": "The cluster is a free molecule that stands for one site of silicon nitride, with no lattice to hold it. The etchant is met in dilute HF. Clusters and etchants are crossed systematically, so this needn't be a workable etch, and one step's rate isn't a film's etch rate.", "cluster_smiles": "O[Si:1](O)(N[SiH3])[NH:2][SiH3]", "etchant_smiles": "[FH:3]", "numbered_atoms": "1 is the centre, 2 leaves it, and 3 or an atom like it attacks. Protons on N, O, S and halogens are free to move, so the names are of the starting forms.", "total_charge": 0, "method": {"search": "A learned potential (OrbMol-v2), with a correction for the solvent that we fitted to DFT, searched at random for the complexes, intermediates and saddles, with protons passing directly or by way of the other molecules. It kept only paths on which the named etchant breaks the named bond, though a water may bind the centre too, and which leave the cluster's other bonds whole. So an attack by another of the molecules, on another bond or on a capping group may be faster. Most of that search ran on a quicker network that we taught to copy the potential, which then refined the lowest. All structures are closed shells, so no path by way of radicals, or of the solid's own electrons and holes, was searched.", "structures_and_vibrations": "B3LYP-D4 in PySCF, in a C-PCM continuum of water with SMD's radii (but at least 2 Å for metals), then converged the lowest candidates, followed each saddle downhill to both its ends by relaxations in short steps, and gave the vibrations, by differences of its forces. Its basis is def2-SVP on H to F, and def2-TZVP on heavier atoms without the main groups' f functions, with diffuse functions on N, chalcogens and halogens. Every structure, vibration and energy here is from DFT or beyond. ", "energies": "Final energies are single points by PySCF, in the def2-TZVPD basis with density fitting, in SMD's continuum of water at 25 °C, with SMD18's radii for Br and I and at least 2 Å for each metal. Elements past Kr have def2's scalar-relativistic core potentials, and there is no other relativity, no spin–orbit coupling and no counterpoise correction. The second continuum is C-PCM, with 1.2 times the van der Waals radii (1.32 Å for H, and at least 2.4 Å for metals) and no surface tensions. The values in a vacuum are on the same structures. There most ions with two or more negative charges don't bind their last electrons, which only the basis holds in. CCSD(T) is a composite estimate of its basis limit in a vacuum, with ωB97M-V's solvation energy added: Hartree–Fock in quadruple zeta, MP2's correlation extrapolated from triple and quadruple zeta (both by PySCF), and Psi4's DLPNO-CCSD(T) less its local MP2 in triple zeta, with its normal cut-offs, but for a tight one on pairs and looser ones on triples. The bases are jun-cc-pV(n+d)Z for H, B to F and Al to Cl, cc-pwCVnZ for the d block, and aug-cc-pwCVnZ less its highest diffuse shell for the heavier p block, with core potentials from Cu on. The d block's outer cores and the heavier p block's d shells are correlated, and other cores are frozen. On 14 small reactions of ours, the local approximation was 0.014 eV (0.6% of their mean size) from canonical CCSD(T) on average, and at most 0.04 eV (3%), and bound every complex a little too weakly.", "charges_and_bond_orders": "Charges, Wiberg's bond orders (both in intrinsic atomic orbitals) and frontier levels are ωB97M-V's in SMD. Atoms are numbered by their lines in that point's own structure, and angles are in degrees.", "free_energies": "A free energy adds to each method's energy the zero-point and thermal terms of a rigid rotor and harmonic oscillator, with Grimme's free-rotor entropy for soft modes, at 1 mol/L. Each state is the lowest arrangement that was found for it, with no symmetry number or entropy of conformers, so values are for one bond. Changes of conformer and of hydrogen bonds, the moves of protons away from an intermediate's centre or within the reactants' and products' complexes, and a metal's uptake of water are all taken to be fast.", "barriers_and_rates": "The barrier is the largest rise in free energy along the path, from the separate reactants, their complex, or any intermediate that is reached before that rise's top. B3LYP-D4, with estimated thermal terms, judges which minima off the path are so reached. But where such a minimum seemed deep enough to raise the barrier, and its way in lay within about 30 kJ/mol of that top, ωB97M-V at 25 °C settles it for all methods. Every method's barrier is along the path that is lowest by ωB97M-V, which needn't be its own lowest. Rates are Eyring's, with no tunnelling or recrossing. The continuum is that of pure water at 25 °C at every temperature, which is a rough stand-in for a hot or concentrated bath, and its own entropy is counted in the energy. Bringing molecules together costs a gas's entropy here, so a barrier from the separate reactants probably grows too fast with temperature, by roughly 15 kJ/mol in 100 K, and these rates give no reliable activation energy."}, "known_errors": "These calculations missed their check against measurements, in every method. On 31 measured rates of molecules in water, ωB97M-V's barriers are 13 kJ/mol (17%) off on average, which is over a hundredfold in rate. It orders 49 of 53 clearly different pairs of molecules' rates rightly, but its differences are about as far off as the measured ones are large. Against 19 etch rates of Si, Ge and their compounds, each taken as one site's barrier, it's 27 kJ/mol (30%) off, and orders only 16 of 21 clear pairs rightly, so it doesn't predict selectivities. Its 22 activation energies are 30 kJ/mol (51%) too low on average. No molecule tested an oxidation, fluoride's attack on Si, or any bond of Si or Ge but Si–O, and nothing tested HfO₂, ZrO₂, a low-k film or any III–V compound but AlN. For Si–N bonds, ωB97M-V's barriers are 38 kJ/mol (40%) too low on average against six etch rates of silicon nitride, and they wrongly make it faster than silica in dilute HF. In our own tests, three new searches in place of the one, with an earlier and less thorough way of following them up, moved 102 barriers by 4 kJ/mol (6%) on average, 13 of them by over 10, and by at most 26. Converging and vibrating the structures again in a triple-zeta basis on every atom moved 21 smaller cases' barriers by 1.2 kJ/mol (1.4%) on average, and by at most 4. The forces leave out the grid's response. Adding it, on a finer grid, moved 34 structures' free energies by 0.3 kJ/mol on average (0.4% of a typical barrier), and by at most 3.", "separate_reactants": {"about": "The zero of every level is the cluster alone at 1 mol/L, and the etchant together with its waters at 1 mol/L, each in the continuum.", "cluster": {"centre": "Si2", "centre's_charge": 1.86, "centre's_neighbours": [{"atoms": "Si2–N6", "group": "NH(Si), which leaves", "length_ang": 1.708, "bond_order": 0.78, "charge": -1.21, "hydrogen_bonds_accepted": 0}, {"atoms": "Si2–O1", "group": "OH", "length_ang": 1.65, "bond_order": 0.75, "charge": -0.91, "hydrogen_bonds_accepted": 0, "angle_from_the_leaving_atom": 104}, {"atoms": "Si2–O3", "group": "OH", "length_ang": 1.652, "bond_order": 0.73, "charge": -0.91, "hydrogen_bonds_accepted": 0, "angle_from_the_leaving_atom": 115}, {"atoms": "Si2–N4", "group": "NH(Si)", "length_ang": 1.708, "bond_order": 0.77, "charge": -1.21, "hydrogen_bonds_accepted": 0, "angle_from_the_leaving_atom": 110}], "highest_filled_eV": -9.76, "lowest_empty_eV": 0.717}, "etchant_with_its_waters": {"molecules": "HF + 3 H₂O", "highest_filled_eV": -11.694}}, "mechanism": "associative: the centre takes a new group, and the bond breaks afterwards", "lowest_path_found": [{"point": "the reactants' complex", "molecules": "Si₃H₁₁N₂O₂⁺ + F⁻ + 3 H₂O", "free_energy_at_25_C_kJ_per_mol": {"ωB97M-V": 34.3, "PBE0-D3(BJ)": 24.3, "r²SCAN-D4": 22.7, "LC-ωPBE-D3(BJ)": 28.6, "ωB97M-V in C-PCM": 35.5}, "energy_without_thermal_terms_by_ωB97M-V_kJ_per_mol": -30.9, "centre": "Si2", "centre's_charge": 1.87, "centre's_neighbours": [{"atoms": "Si2–N6", "group": "NH₂(Si), which leaves", "length_ang": 1.845, "bond_order": 0.53, "charge": -0.98, "hydrogen_bonds_accepted": 0}, {"atoms": "Si2–O1", "group": "OH", "length_ang": 1.611, "bond_order": 0.84, "charge": -0.93, "hydrogen_bonds_accepted": 0, "angle_from_the_leaving_atom": 105}, {"atoms": "Si2–O3", "group": "OH", "length_ang": 1.612, "bond_order": 0.82, "charge": -0.93, "hydrogen_bonds_accepted": 0, "angle_from_the_leaving_atom": 106}, {"atoms": "Si2–N4", "group": "NH(Si)", "length_ang": 1.695, "bond_order": 0.81, "charge": -1.2, "hydrogen_bonds_accepted": 0, "angle_from_the_leaving_atom": 107}]}, {"point": "saddle 1", "what": "Between the two ends of its descents, Si2–F8 forms.", "unstable_mode_per_cm": "127i", "that_mode_mostly_changes": ["Si2–F8"], "free_energy_at_25_C_kJ_per_mol": {"ωB97M-V": 52.4, "PBE0-D3(BJ)": 55.5, "r²SCAN-D4": 49.1, "LC-ωPBE-D3(BJ)": 53.7, "ωB97M-V in C-PCM": 57.2}, "energy_without_thermal_terms_by_ωB97M-V_kJ_per_mol": -15.3, "centre": "Si2", "centre's_charge": 1.86, "centre's_neighbours": [{"atoms": "Si2–N6", "group": "NH(Si), which leaves", "length_ang": 1.691, "bond_order": 0.82, "charge": -1.19, "hydrogen_bonds_accepted": 0}, {"atoms": "Si2–O1", "group": "OH", "length_ang": 1.656, "bond_order": 0.7, "charge": -0.91, "hydrogen_bonds_accepted": 0, "angle_from_the_leaving_atom": 101}, {"atoms": "Si2–O3", "group": "OH", "length_ang": 1.636, "bond_order": 0.78, "charge": -0.89, "hydrogen_bonds_accepted": 0, "angle_from_the_leaving_atom": 125}, {"atoms": "Si2–N4", "group": "NH₂(Si)", "length_ang": 1.831, "bond_order": 0.55, "charge": -0.97, "hydrogen_bonds_accepted": 0, "angle_from_the_leaving_atom": 112}, {"atoms": "Si2–F8", "group": "F", "length_ang": 2.421, "bond_order": 0.14, "charge": -0.69, "hydrogen_bonds_accepted": 2, "angle_from_the_leaving_atom": 80}]}, {"point": "intermediate 1", "what": "an adduct", "molecules": "Si₃H₁₁N₂O₂F + 3 H₂O", "free_energy_at_25_C_kJ_per_mol": {"ωB97M-V": -13.3, "PBE0-D3(BJ)": -5.7, "r²SCAN-D4": -12.1, "LC-ωPBE-D3(BJ)": -10.8, "ωB97M-V in C-PCM": -8.9}, "energy_without_thermal_terms_by_ωB97M-V_kJ_per_mol": -82.7, "note": "It's the same molecule as intermediate 2, but for its conformer and any protons away from the centre, with a like group named as the one that leaves. So no saddle need be crossed between them.", "centre": "Si2", "centre's_charge": 1.85, "centre's_neighbours": [{"atoms": "Si2–N6", "group": "NH(Si), which leaves", "length_ang": 1.723, "bond_order": 0.77, "charge": -1.19, "hydrogen_bonds_accepted": 0}, {"atoms": "Si2–O1", "group": "OH", "length_ang": 1.686, "bond_order": 0.66, "charge": -0.87, "hydrogen_bonds_accepted": 1, "angle_from_the_leaving_atom": 121}, {"atoms": "Si2–O3", "group": "OH", "length_ang": 1.681, "bond_order": 0.68, "charge": -0.88, "hydrogen_bonds_accepted": 1, "angle_from_the_leaving_atom": 122}, {"atoms": "Si2–N4", "group": "NH₂(Si)", "length_ang": 1.976, "bond_order": 0.43, "charge": -0.94, "hydrogen_bonds_accepted": 0, "angle_from_the_leaving_atom": 92}, {"atoms": "Si2–F8", "group": "F", "length_ang": 1.718, "bond_order": 0.49, "charge": -0.63, "hydrogen_bonds_accepted": 0, "angle_from_the_leaving_atom": 92}]}, {"point": "intermediate 2", "what": "an adduct", "molecules": "Si₃H₁₁N₂O₂F + 3 H₂O", "free_energy_at_25_C_kJ_per_mol": {"PBE0-D3(BJ)": -1.9, "r²SCAN-D4": -9.0, "LC-ωPBE-D3(BJ)": -4.1, "ωB97M-V in C-PCM": -3.9}, "energy_without_thermal_terms_by_ωB97M-V_kJ_per_mol": -83.3, "note": "It's the same molecule as intermediate 1, but for its conformer and any protons away from the centre, with a like group named as the one that leaves. So no saddle need be crossed between them.", "centre": "Si2", "centre's_charge": 1.84, "centre's_neighbours": [{"atoms": "Si2–N6", "group": "NH₂(Si), which leaves", "length_ang": 2.034, "bond_order": 0.39, "charge": -0.94, "hydrogen_bonds_accepted": 0}, {"atoms": "Si2–O1", "group": "OH", "length_ang": 1.692, "bond_order": 0.65, "charge": -0.87, "hydrogen_bonds_accepted": 1, "angle_from_the_leaving_atom": 84}, {"atoms": "Si2–O3", "group": "OH", "length_ang": 1.654, "bond_order": 0.75, "charge": -0.93, "hydrogen_bonds_accepted": 0, "angle_from_the_leaving_atom": 92}, {"atoms": "Si2–N4", "group": "NH(Si)", "length_ang": 1.728, "bond_order": 0.76, "charge": -1.19, "hydrogen_bonds_accepted": 0, "angle_from_the_leaving_atom": 90}, {"atoms": "Si2–F8", "group": "F", "length_ang": 1.711, "bond_order": 0.49, "charge": -0.63, "hydrogen_bonds_accepted": 0, "angle_from_the_leaving_atom": 175}]}, {"point": "saddle 2", "what": "Between the two ends of its descents, Si2–N6 breaks.", "unstable_mode_per_cm": "74i", "that_mode_mostly_changes": ["Si2–N6"], "free_energy_at_25_C_kJ_per_mol": {"ωB97M-V": -4.5, "PBE0-D3(BJ)": 3.2, "r²SCAN-D4": -5.5, "LC-ωPBE-D3(BJ)": 3.9, "ωB97M-V in C-PCM": -2.7}, "energy_without_thermal_terms_by_ωB97M-V_kJ_per_mol": -66.9, "centre": "Si2", "centre's_charge": 1.91, "centre's_neighbours": [{"atoms": "Si2–N6", "group": "NH₂(Si), which leaves", "length_ang": 2.66, "bond_order": 0.13, "charge": -0.99, "hydrogen_bonds_accepted": 0}, {"atoms": "Si2–O1", "group": "OH", "length_ang": 1.66, "bond_order": 0.69, "charge": -0.87, "hydrogen_bonds_accepted": 1, "angle_from_the_leaving_atom": 77}, {"atoms": "Si2–O3", "group": "OH", "length_ang": 1.62, "bond_order": 0.81, "charge": -0.92, "hydrogen_bonds_accepted": 0, "angle_from_the_leaving_atom": 84}, {"atoms": "Si2–N4", "group": "NH(Si)", "length_ang": 1.707, "bond_order": 0.78, "charge": -1.2, "hydrogen_bonds_accepted": 0, "angle_from_the_leaving_atom": 81}, {"atoms": "Si2–F8", "group": "F", "length_ang": 1.648, "bond_order": 0.56, "charge": -0.61, "hydrogen_bonds_accepted": 0, "angle_from_the_leaving_atom": 176}]}, {"point": "the products' complex", "molecules": "Si₂H₆NO₂F + SiH₅N + 3 H₂O", "free_energy_at_25_C_kJ_per_mol": {"ωB97M-V": -31.3, "PBE0-D3(BJ)": -33.9, "r²SCAN-D4": -38.2, "LC-ωPBE-D3(BJ)": -28.3, "ωB97M-V in C-PCM": -35.2}, "energy_without_thermal_terms_by_ωB97M-V_kJ_per_mol": -87.2, "centre": "Si2", "centre's_charge": 1.93, "centre's_neighbours": [{"atoms": "Si2–N6", "group": "NH₂(Si), which leaves", "length_ang": 3.718, "bond_order": 0, "charge": -0.99, "hydrogen_bonds_accepted": 1}, {"atoms": "Si2–O1", "group": "OH", "length_ang": 1.63, "bond_order": 0.75, "charge": -0.91, "hydrogen_bonds_accepted": 1}, {"atoms": "Si2–O3", "group": "OH", "length_ang": 1.618, "bond_order": 0.81, "charge": -0.94, "hydrogen_bonds_accepted": 0}, {"atoms": "Si2–N4", "group": "NH(Si)", "length_ang": 1.697, "bond_order": 0.8, "charge": -1.21, "hydrogen_bonds_accepted": 0}, {"atoms": "Si2–F8", "group": "F", "length_ang": 1.623, "bond_order": 0.61, "charge": -0.59, "hydrogen_bonds_accepted": 0}]}], "barrier": {"at_25_C_kJ_per_mol": {"ωB97M-V": 52.4, "PBE0-D3(BJ)": 55.5, "r²SCAN-D4": 49.1, "LC-ωPBE-D3(BJ)": 53.7, "ωB97M-V in C-PCM": 57.2}, "that_range_as_percent_of_ωB97M-V's_barrier": 15, "by_ωB97M-V_it_runs": "from the separate reactants to saddle 1", "its_parts_by_ωB97M-V_kJ_per_mol": {"energy_in_a_vacuum": -24.6, "the_continuum": 9.3, "zero_point_energy": 14.0, "thermal_enthalpy": -0.9, "minus_T_times_entropy": 54.5}, "the_same_rise_by_the_structures'_B3LYP-D4_kJ_per_mol": 54.9}, "rates": [{"celsius": 25, "barrier_by_ωB97M-V_kJ_per_mol": 52.4, "log10_of_the_rate_per_second_with_1_mol_per_L_of_etchant": {"ωB97M-V": 3.6, "PBE0-D3(BJ)": 3.1, "r²SCAN-D4": 4.2, "LC-ωPBE-D3(BJ)": 3.4, "ωB97M-V in C-PCM": 2.8}, "log10_of_the_dilute_rate_constant_from_the_separate_reactants_by_ωB97M-V_L_per_mol_s": 3.6}, {"celsius": 80, "barrier_by_ωB97M-V_kJ_per_mol": 62.8, "log10_of_the_rate_per_second_with_1_mol_per_L_of_etchant": {"ωB97M-V": 3.6, "PBE0-D3(BJ)": 3.1, "r²SCAN-D4": 4.1, "LC-ωPBE-D3(BJ)": 3.4, "ωB97M-V in C-PCM": 2.9}}], "another_path": {"mechanism": "associative: the centre takes a new group, and the bond breaks afterwards", "points": ["the reactants' complex", {"point": "held point 1", "what": "No clearly lower saddle was found for this part, in which Si2–F8 forms. So B3LYP-D4 held that bond at a series of lengths, and relaxed each structure from its neighbour, starting from an arrangement that the learned potential had searched for. This is that scan's highest point.", "scan's_lengths_ang": [1.76, 1.89, 2.05, 2.22, 2.39], "scan's_B3LYP-D4_energies_above_a_minimum_with_the_bond_whole_kJ_per_mol": [49.4, 48.5, 52.8, 55.1, 52.8], "free_energy_at_25_C_kJ_per_mol": {"ωB97M-V": 52.9, "PBE0-D3(BJ)": 56.2, "r²SCAN-D4": 49.9, "LC-ωPBE-D3(BJ)": 54.2, "ωB97M-V in C-PCM": 58.3}, "energy_without_thermal_terms_by_ωB97M-V_kJ_per_mol": -17.1, "centre": "Si2", "centre's_charge": 1.84, "centre's_neighbours": [{"atoms": "Si2–N6", "group": "NH₂(Si), which leaves", "length_ang": 1.847, "bond_order": 0.53, "charge": -0.97, "hydrogen_bonds_accepted": 0}, {"atoms": "Si2–O1", "group": "OH", "length_ang": 1.644, "bond_order": 0.77, "charge": -0.89, "hydrogen_bonds_accepted": 0, "angle_from_the_leaving_atom": 113}, {"atoms": "Si2–O3", "group": "OH", "length_ang": 1.63, "bond_order": 0.81, "charge": -0.9, "hydrogen_bonds_accepted": 0, "angle_from_the_leaving_atom": 112}, {"atoms": "Si2–N4", "group": "NH(Si)", "length_ang": 1.734, "bond_order": 0.71, "charge": -1.2, "hydrogen_bonds_accepted": 0, "angle_from_the_leaving_atom": 99}, {"atoms": "Si2–F8", "group": "F", "length_ang": 2.22, "bond_order": 0.21, "charge": -0.67, "hydrogen_bonds_accepted": 2, "angle_from_the_leaving_atom": 77}]}, "intermediate 2", "saddle 2", "the products' complex"], "barrier_at_25_C_kJ_per_mol": {"ωB97M-V": 52.9, "PBE0-D3(BJ)": 56.2, "r²SCAN-D4": 49.9, "LC-ωPBE-D3(BJ)": 54.2, "ωB97M-V in C-PCM": 58.3}}, "ways_into_side_wells": [{"from": "the reactants' complex", "to": "an adduct", "point": "saddle 3", "what": "Between the two ends of its descents, Si2–F8 forms, H22 moves from F8 to O10 and H25 moves from O10 to O11.", "unstable_mode_per_cm": "156i", "that_mode_mostly_changes": ["Si2–F8", "F8–H22"], "free_energy_at_25_C_kJ_per_mol": {"ωB97M-V": 59.8, "PBE0-D3(BJ)": 60.0, "r²SCAN-D4": 51.9, "LC-ωPBE-D3(BJ)": 60.3, "ωB97M-V in C-PCM": 71.0}, "energy_without_thermal_terms_by_ωB97M-V_kJ_per_mol": -6.7, "centre": "Si2", "centre's_charge": 1.82, "centre's_neighbours": [{"atoms": "Si2–N6", "group": "NH(Si), which leaves", "length_ang": 1.744, "bond_order": 0.71, "charge": -1.17, "hydrogen_bonds_accepted": 1}, {"atoms": "Si2–O1", "group": "OH", "length_ang": 1.668, "bond_order": 0.72, "charge": -0.92, "hydrogen_bonds_accepted": 0, "angle_from_the_leaving_atom": 118}, {"atoms": "Si2–O3", "group": "OH", "length_ang": 1.7, "bond_order": 0.62, "charge": -0.92, "hydrogen_bonds_accepted": 0, "angle_from_the_leaving_atom": 95}, {"atoms": "Si2–N4", "group": "NH(Si)", "length_ang": 1.723, "bond_order": 0.76, "charge": -1.19, "hydrogen_bonds_accepted": 0, "angle_from_the_leaving_atom": 119}, {"atoms": "Si2–F8", "group": "F", "length_ang": 2.139, "bond_order": 0.23, "charge": -0.62, "hydrogen_bonds_accepted": 1, "angle_from_the_leaving_atom": 83}], "other_changing_bonds": [{"atoms": "F8–H22", "length_ang": 1.296, "bond_order": 0.28}, {"atoms": "O10–H22", "length_ang": 1.087, "bond_order": 0.55}, {"atoms": "O10–H25", "length_ang": 1.049, "bond_order": 0.61}, {"atoms": "O11–H25", "length_ang": 1.467, "bond_order": 0.23}]}, {"from": "an adduct", "to": "an adduct", "point": "saddle 4", "what": "Between the two ends of its descents, H25 moves from O10 to O3 and H28 moves from O11 to O10.", "unstable_mode_per_cm": "582i", "that_mode_mostly_changes": ["O11–H28", "O10–H28"], "free_energy_at_25_C_kJ_per_mol": {"ωB97M-V": 49.3, "PBE0-D3(BJ)": 45.6, "r²SCAN-D4": 34.0, "LC-ωPBE-D3(BJ)": 50.2, "ωB97M-V in C-PCM": 56.4}, "energy_without_thermal_terms_by_ωB97M-V_kJ_per_mol": -23.4, "centre": "Si2", "centre's_charge": 1.82, "centre's_neighbours": [{"atoms": "Si2–N6", "group": "NH(Si), which leaves", "length_ang": 1.763, "bond_order": 0.7, "charge": -1.17, "hydrogen_bonds_accepted": 1}, {"atoms": "Si2–O1", "group": "OH", "length_ang": 1.704, "bond_order": 0.65, "charge": -0.87, "hydrogen_bonds_accepted": 1, "angle_from_the_leaving_atom": 118}, {"atoms": "Si2–O3", "group": "OH", "length_ang": 1.786, "bond_order": 0.53, "charge": -0.86, "hydrogen_bonds_accepted": 1, "angle_from_the_leaving_atom": 94}, {"atoms": "Si2–N4", "group": "NH(Si)", "length_ang": 1.739, "bond_order": 0.75, "charge": -1.18, "hydrogen_bonds_accepted": 0, "angle_from_the_leaving_atom": 122}, {"atoms": "Si2–F8", "group": "F", "length_ang": 1.773, "bond_order": 0.42, "charge": -0.64, "hydrogen_bonds_accepted": 0, "angle_from_the_leaving_atom": 88}], "other_changing_bonds": [{"atoms": "O3–H25", "length_ang": 1.465, "bond_order": 0.23}, {"atoms": "O10–H25", "length_ang": 1.05, "bond_order": 0.61}, {"atoms": "O10–H28", "length_ang": 1.17, "bond_order": 0.46}, {"atoms": "O11–H28", "length_ang": 1.254, "bond_order": 0.38}]}], "net_reaction": {"about": "That bond's reaction with the neutral reagent, between separate molecules in the continuum with no explicit water, each at 1 mol/L but for water, which is pure. Against eight measured equilibria, ωB97M-V's net reactions are 28 kJ/mol (109%) too favourable for the four in which HF replaces a borate's OH, and 6 (47%) off on average for the rest. Against the NBS tables (Wagman et al., J. Phys. Chem. Ref. Data 11, Suppl. 2, 1982), ωB97M-V in SMD hydrates a lone HF 14 kJ/mol (43%) too weakly, and a water 4 kJ/mol (16%) too strongly, which by itself makes the side with HF too high.", "smiles": "F + O[Si](O)(N[SiH3])N[SiH3] >> N[SiH3] + O[Si](O)(F)N[SiH3]", "free_energy_at_25_C_kJ_per_mol": {"ωB97M-V": -71.8, "PBE0-D3(BJ)": -67.1, "r²SCAN-D4": -76.9, "LC-ωPBE-D3(BJ)": -65.3, "CCSD(T)": -71.8, "ωB97M-V in C-PCM": -73.4}, "energy_without_thermal_terms_by_ωB97M-V_kJ_per_mol": -66.3}, "other_saddles_or_held_points": {"about": "These are the structures' own B3LYP-D4 energies, with no thermal terms, above the reactants' complex. None is on the paths above.", "list": [{"between": ["intermediate 2", "an adduct"], "is_a_saddle": true, "energy_kJ_per_mol": 29.3, "changing_bonds_ang": ["N–H 1.42", "O–H 1.14"]}, {"between": ["intermediate 2", "a side reaction's product"], "is_a_saddle": true, "energy_kJ_per_mol": 29.8, "changing_bonds_ang": ["Si–F 2.39", "Si–F 2.51"]}, {"between": ["intermediate 1", "an adduct"], "is_a_saddle": true, "energy_kJ_per_mol": 35.6, "changing_bonds_ang": ["N–H 1.45", "O–H 1.12"]}, {"between": ["the reactants' complex", "an adduct"], "is_a_saddle": true, "energy_kJ_per_mol": 59.3, "changing_bonds_ang": ["Si–F 2.24", "F–H 1.26", "O–H 1.52", "O–H 1.11", "O–H 1.03"]}]}, "starts_in_the_search": 9537, "series": ["Si(OH)–NHSiH₃, with OH or NHSiH₃ on the centre, in which what changes is the number of NHSiH₃ groups on the centre", "Si(NHSiH₃)(OH)₂–NHSiH₃ with each etchant"], "structures_ang": {"the separate cluster": ["O 1.106 1.674 -1.715", "Si 0.167 0.816 -0.665", "O -0.962 1.800 0.033", "N 0.983 0.200 0.704", "Si 0.586 0.372 2.384", "N -0.464 -0.460 -1.607", "Si -0.858 -2.058 -1.063", "H 1.444 2.533 -1.421", "H -1.684 2.144 -0.513", "H 1.817 -0.357 0.514", "H -0.804 -0.066 2.664", "H 0.715 1.774 2.861", "H 1.528 -0.479 3.150", "H -0.614 -0.278 -2.601", "H -1.700 -2.701 -2.101", "H 0.344 -2.906 -0.843", "H -1.604 -2.008 0.219"], "the reactants' complex": ["O 1.544 -1.386 -0.128", "Si 0.000 -0.951 -0.272", "O -0.814 -0.595 1.074", "N -0.930 -2.074 -1.136", "Si -2.436 -2.824 -0.683", "N 0.027 0.606 -1.262", "Si -1.482 1.013 -2.210", "F 2.125 1.937 2.172", "O 3.383 0.271 0.688", "O 0.339 0.405 3.186", "O 0.516 2.772 0.347", "H 2.260 -0.737 0.172", "H -0.362 -0.214 1.894", "H -0.522 -2.430 -2.002", "H -3.479 -1.804 -0.418", "H -2.852 -3.678 -1.820", "H -2.299 -3.663 0.534", "H 0.831 0.584 -1.907", "H -1.507 0.130 -3.389", "H -1.353 2.435 -2.587", "H -2.616 0.784 -1.299", "H 2.928 0.955 1.268", "H -0.297 3.059 0.790", "H 3.774 0.770 -0.044", "H 1.076 0.997 2.846", "H 0.236 1.427 -0.612", "H 0.776 -0.280 3.714", "H 1.136 2.490 1.083"], "saddle 1": ["O 0.424 -1.276 -2.128", "Si -0.396 -0.732 -0.795", "O -1.733 -0.045 -1.442", "N 0.756 0.549 -0.175", "Si 2.488 0.446 -0.724", "N -0.378 -2.114 0.180", "Si 0.249 -3.688 -0.201", "F -1.611 0.082 1.134", "O -2.288 2.592 1.001", "O 0.407 0.368 2.722", "O -0.229 3.111 -0.699", "H 0.288 -0.842 -2.982", "H 0.390 1.247 3.128", "H 0.743 0.543 0.869", "H 2.529 0.824 -2.147", "H 2.954 -0.929 -0.476", "H 3.219 1.421 0.112", "H -0.816 -2.007 1.094", "H 1.704 -3.654 -0.488", "H -0.429 -4.297 -1.373", "H 0.011 -4.542 0.989", "H -2.190 2.991 1.879", "H -2.055 1.630 1.118", "H -0.592 3.206 -1.593", "H -2.329 0.311 -0.762", "H -0.481 0.263 2.288", "H 0.384 1.508 -0.425", "H -1.019 3.034 -0.104"], "intermediate 1": ["O -0.402 -1.686 0.473", "Si 0.241 -0.225 1.018", "O 1.890 -0.183 1.339", "N 0.721 0.110 -0.870", "Si 1.431 -1.259 -1.805", "N -0.726 1.200 1.074", "Si -1.647 1.775 2.422", "F -0.130 -0.596 2.653", "O -1.734 0.793 -2.283", "O 4.049 0.541 -0.215", "O -2.653 -1.524 -1.142", "H -0.673 -2.287 1.183", "H 2.121 -0.331 2.267", "H 1.356 0.917 -0.893", "H 2.253 -0.673 -2.887", "H 0.307 -2.019 -2.383", "H 2.263 -2.096 -0.924", "H -1.878 -1.625 -0.542", "H -0.812 2.102 3.606", "H -2.322 3.023 1.978", "H -2.697 0.821 2.864", "H -0.805 1.770 0.235", "H -1.655 0.658 -3.239", "H -2.167 -0.028 -1.943", "H -0.129 0.424 -1.384", "H 3.299 0.311 0.379", "H -3.410 -1.390 -0.552", "H 3.911 1.476 -0.429"], "intermediate 2": ["O 0.594 1.633 0.018", "Si -0.372 0.597 0.944", "O 0.409 -0.563 1.826", "N -2.097 0.660 0.867", "Si -3.131 1.597 1.891", "N -0.346 -0.557 -0.731", "Si -0.604 0.289 -2.300", "F -0.363 1.686 2.263", "O 3.110 0.798 -0.741", "O 1.205 -3.042 0.930", "O 2.412 -1.784 -1.183", "H 0.741 2.496 0.434", "H 0.572 -1.030 -0.795", "H -2.594 0.080 0.195", "H -3.039 1.231 3.328", "H -2.891 3.059 1.786", "H -4.525 1.331 1.445", "H -1.017 -1.326 -0.615", "H -1.158 -0.704 -3.251", "H 0.704 0.769 -2.780", "H -1.569 1.388 -2.110", "H 1.678 -2.739 0.122", "H 3.686 0.898 0.032", "H 2.229 1.134 -0.449", "H 0.617 -1.451 1.455", "H 0.485 -3.603 0.605", "H 2.757 -0.862 -1.059", "H 2.503 -1.985 -2.126"], "saddle 2": ["O 0.598 1.669 0.151", "Si -0.314 0.806 1.236", "O 0.473 -0.467 1.855", "N -2.008 0.760 1.032", "Si -3.225 1.581 1.959", "N -0.404 -0.684 -0.966", "Si -0.651 0.280 -2.406", "F -0.260 1.823 2.532", "O 2.991 0.644 -0.783", "O 1.167 -2.869 0.904", "O 2.829 -2.064 -1.101", "H 0.696 2.616 0.335", "H 0.505 -1.149 -0.953", "H -2.375 0.167 0.292", "H -3.214 1.184 3.391", "H -3.070 3.058 1.908", "H -4.536 1.214 1.370", "H -1.108 -1.408 -0.802", "H -1.116 -0.537 -3.561", "H 0.633 0.916 -2.769", "H -1.684 1.309 -2.141", "H 1.768 -2.666 0.142", "H 3.650 0.843 -0.101", "H 2.148 1.020 -0.437", "H 0.638 -1.339 1.409", "H 0.453 -3.407 0.529", "H 2.885 -1.078 -1.016", "H 2.530 -2.226 -2.009"], "the products' complex": ["O 0.683 0.308 -0.559", "Si -0.629 -0.526 -1.048", "O -1.427 -1.338 0.102", "N -1.719 0.500 -1.848", "Si -1.445 2.051 -2.582", "N 0.240 2.383 1.098", "Si -1.242 2.160 2.010", "F 0.020 -1.622 -2.054", "O 3.086 -0.934 -0.145", "O -0.321 -3.428 1.283", "O 2.379 -3.248 1.118", "H 0.543 1.088 0.081", "H -1.003 -2.135 0.539", "H -2.690 0.184 -1.859", "H -1.489 3.165 -1.597", "H -2.501 2.282 -3.596", "H -0.109 2.066 -3.224", "H 0.236 3.190 0.468", "H -2.339 1.967 1.035", "H -1.577 3.307 2.893", "H -1.065 0.946 2.840", "H -0.560 -4.255 0.838", "H 2.240 -0.460 -0.331", "H 1.085 2.449 1.671", "H 0.670 -3.376 1.225", "H 3.479 -1.101 -1.015", "H 2.797 -3.215 1.991", "H 2.658 -2.410 0.666"], "held point 1": ["O 1.571 0.487 -0.977", "Si 0.618 -0.715 -0.386", "O 1.107 -2.147 0.222", "N -0.109 -1.230 -1.874", "Si -0.347 -0.314 -3.317", "N -0.889 -0.082 0.473", "Si -2.476 -0.846 0.020", "F 1.441 0.114 1.502", "O -0.969 2.684 0.112", "O 1.149 2.705 1.835", "O 2.263 -1.995 2.743", "H 2.026 1.005 -0.296", "H -0.727 -0.122 1.488", "H -0.302 -2.229 -1.952", "H -1.377 -0.992 -4.144", "H -0.819 1.052 -2.973", "H 0.878 -0.166 -4.150", "H -0.954 0.959 0.278", "H -3.399 -0.491 1.120", "H -2.285 -2.304 -0.055", "H -2.919 -0.247 -1.250", "H 0.908 2.904 2.752", "H -0.199 2.828 0.719", "H -0.648 2.932 -0.769", "H 1.505 -2.196 1.121", "H 1.282 1.721 1.803", "H 2.004 -1.072 2.492", "H 1.665 -2.244 3.464"], "saddle 3": ["O 1.079 2.253 1.759", "Si 0.630 1.168 0.574", "O 1.379 1.941 -0.741", "N 1.458 -0.341 0.500", "Si 2.496 -0.855 -0.777", "N -0.978 1.288 -0.090", "Si -1.463 2.544 -1.192", "F -0.388 0.265 2.224", "O -1.247 -1.046 -1.747", "O -1.283 -1.944 2.224", "O -0.880 -3.042 -0.004", "H 0.770 2.005 2.642", "H 2.210 2.399 -0.556", "H 1.238 -1.044 1.201", "H 1.843 -0.834 -2.114", "H 2.889 -2.259 -0.485", "H 3.739 -0.045 -0.887", "H -1.110 -0.238 -1.189", "H -2.949 2.537 -1.225", "H -1.019 3.903 -0.787", "H -0.968 2.289 -2.567", "H -0.891 -0.930 2.214", "H -0.546 -1.006 -2.416", "H -1.719 0.985 0.543", "H -1.112 -2.403 1.296", "H -2.246 -1.905 2.362", "H -0.970 -2.331 -0.700", "H 0.037 -3.356 -0.063"], "saddle 4": ["O -0.606 0.965 1.317", "Si 0.564 0.084 0.446", "O 0.832 1.540 -0.554", "N 2.208 0.039 1.011", "Si 2.895 -1.048 2.159", "N 0.015 -0.887 -0.919", "Si 0.031 -2.624 -0.942", "F 0.230 -1.314 1.483", "O -2.811 -0.369 -1.344", "O -0.984 2.976 -1.527", "O -2.633 1.972 -0.081", "H -0.962 0.452 2.056", "H 1.554 1.444 -1.192", "H 2.824 0.784 0.691", "H 4.323 -0.657 2.324", "H 2.267 -0.985 3.507", "H 2.874 -2.471 1.732", "H 0.189 -0.463 -1.831", "H -0.124 -3.036 -2.365", "H 1.288 -3.232 -0.438", "H -1.103 -3.207 -0.183", "H -1.951 1.640 0.573", "H -1.862 -0.581 -1.155", "H -3.321 -1.048 -0.876", "H -0.178 2.415 -1.155", "H -0.820 3.907 -1.303", "H -2.880 1.133 -0.568", "H -1.859 2.569 -0.866"]}, "run_times": ["search by a learned potential (OrbMol-v2) plus a model of solvation (28 atoms): 856 s on 32 vCPUs (AMD EPYC).", "convergence of saddles, with the descents to their ends, by B3LYP-D4 in C-PCM water, in PySCF, 9 runs (28 atoms): 500 to 906 s each on 8 vCPUs (AMD EPYC, Intel Xeon).", "relaxation of the lowest candidates by B3LYP-D4 in C-PCM water, in PySCF, 5 runs (17 to 28 atoms): 159 to 466 s each on 8 vCPUs (AMD EPYC, Intel Xeon).", "vibrations by B3LYP-D4 in C-PCM water, in PySCF, 9 runs (28 atoms): 478 to 707 s each on 32 vCPUs (AMD EPYC, Intel Xeon).", "def2-TZVPD single points in PySCF, in four functionals in SMD water, and in ωB97M-V also in C-PCM and a vacuum, 17 runs (2 to 28 atoms): 11 to 1,272 s each on 4 vCPUs (AMD EPYC, Intel Xeon).", "search by a learned potential (OrbMol-v2) plus a model of solvation, 5 runs (11 to 28 atoms): 90 to 998 s each on 16 vCPUs (AMD EPYC, Intel Xeon).", "relaxed scan of a bond by B3LYP-D4 in C-PCM water, in PySCF (28 atoms): 222 s on 8 vCPUs (Intel Xeon).", "vibrations by B3LYP-D4 in C-PCM water, in PySCF (17 atoms): 153 s on 16 vCPUs (AMD EPYC).", "relaxation of the lowest candidates by B3LYP-D4 in C-PCM water, in PySCF, 8 runs (2 to 12 atoms): 12 to 185 s each on 4 vCPUs (AMD EPYC, Intel Xeon).", "vibrations by B3LYP-D4 in C-PCM water, in PySCF, 5 runs (2 to 12 atoms): 7 to 370 s each on 4 vCPUs (AMD EPYC, Intel Xeon).", "search by a learned potential (OrbMol-v2) plus a model of solvation, 2 runs (2 to 7 atoms): 11 to 22 s each on 4 vCPUs (AMD EPYC)."]}